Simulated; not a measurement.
{"material": "amorphous SiO₂/largely crystalline HfO₂ with an oxide layer of 75% Al and 25% Sr", "family": "dipole layers between amorphous silica and largely crystalline hafnia", "design": {"dopant": "Al", "codopant": "Sr", "share": 25}, "added_cations_1e14_per_cm2": {"Al": 5.44, "Sr": 1.81}, "method": "Learned potentials made this structure. NEP89 quenched the two films, and PET-MAD relaxed them, and then, with every mass set to 25 u, melted the middle of the stack at 5000 K, held it at 3200 K for 4.5 ps, cooled it to 1400 K in 9 ps and then to 100 K, and relaxed it. r²SCAN in our DFT code at 500 eV (PAW, Γ point, dipole correction) then relaxed it for up to 12 steps, towards 0.12 eV/Å. Atoms tagged 0 stayed where the potentials put them, and those tagged 2 moved as one body. The undoped stacks' and crystalline oxides' values were calculated beforehand in our DFT code, with the same PAW files. A threshold shift is the vacuum step of a blank, which is the same stack with a layer of HfO₂, less this stack's.", "check_against_measurements": {"summary": "This method missed its check against measured shifts twice. At first, against the stack with no layer, only three of La, Al, Y, Mg and Sc had the right sign, where four were asked. The blank was brought in after that, and Ti, Ta, Sr and three lanthanides were tried, the last with Y standing in for them in the melt. Differences between layers were then 0.32 V off (root mean square), where 0.25 was allowed and predicting no change gives 0.44. Against the blank, ten of the 11 shifts were too negative, and two of the three measured as positive weren't reproduced. The most negative shift was about twice the largest reported for it, and for the four new elements with negative measured shifts, differences were no better than predicting none. So the check supports a large change's direction, and not its size. Most measured doses are unknown, and two values are inferred from abstracts. The other elements, and the gap, thickness and energy, are unchecked.", "properties": {"threshold shift": {"bar": "missed, with differences between layers 0.32 V off, where 0.25 was allowed and predicting no change gives 0.44, and two of three measured positive shifts not reproduced", "least_change_taken_as_resolved": "0.75 V"}}}, "limits": "There is no silicon channel, gate metal or fixed charge, and the layer was put at the interface by hand. The potentials have no explicit long-range electrostatics. PET-MAD's energies favour large dipoles more than r²SCAN's do, so it probably exaggerates differences between layers. The slab's free faces can set its gap. The melt's height is fixed by an assumed volume for each oxide, which the added thickness mostly repeats.", "zero_of_the_shifts": "The blank only adds HfO₂ to HfO₂, which should shift nothing, yet its vacuum step lies 0.26 ± 0.05 V from that of the stack with no layer, for an unknown cause. So the zero of these shifts is unsure by about that much, and those from the blank were mostly more negative than the measured ones. This layer's mean shift is negative from the blank and positive from the stack with no layer, so the calculation doesn't show which way it moves a threshold.", "cells": 128, "threshold_shift_V": {"mean": -0.218, "standard_error": 0.081}, "added_thickness_angstrom": {"mean": 2.09, "standard_error": 0.021}, "slab_gap_r2SCAN_plus_HSE06_opening_eV": {"mean": 4.908, "standard_error": 0.047}, "energy_per_cation_from_crystalline_oxide_eV": {"mean": -0.109, "standard_error": 0.029}, "single_cells_shifts_V": [1.15, 0.18, 0.4, -0.41, 0.52, -0.43, -0.35, -0.81, -1.03, 0.15, 0.53, -0.12, -1.37, 0.11, -1.07, -0.06, -0.77, -0.44, 0.4, -0.24, -0.97, 0.23, -0.06, -0.45, -1.86, -0.68, -0.12, -0.41, -0.69, -0.15, 0.68, -1.58, -1.13, 1.21, 2.03, -0.99, -2.01, -0.64, 0.02, 0.18, 0.4, 0.43, 0.37, -0.54, -1.58, 1.57, 0.95, -1.18, -1.01, -1.17, -0.57, 0.36, -0.6, -0.34, 1.17, 0.23, -0.11, -0.42, 0.59, -1.17, 0.07, 0.73, -0.48, -0.02, -0.1, 2.15, -1.25, -0.18, -0.3, 0.18, -0.98, 0.54, -0.92, 0.77, -0.98, -1.15, 0.1, -0.95, -1.34, 0.83, -0.36, 0.88, -0.02, -0.6, -0.62, 0.41, -1.61, -0.14, 1.29, -0.87, 0.18, 0.4, 0.23, -1.31, -1.09, -0.51, -1.47, -0.21, 0.04, -1.41, -1.39, -0.79, 0.85, -0.18, 2.3, 0.17, -1.57, 1.28, -1.16, -0.31, -0.2, -0.1, 0.34, 0.01, 0.73, 0.18, 1.3, -2.31, -0.79, -0.34, 0.4, -0.36, 2.13, -1.8, -1.76, 0.64, 0.37, -1.79], "report": "Means over 128 cells, each ± its standard error. Learned potentials melted, quenched and relaxed them, and r²SCAN relaxed their middles further.\nThreshold shift from the blank: −0.22 ± 0.08 V. Single cells scatter by 0.91 V, with quartiles of −0.93, −0.19 and +0.37 V.\nThat is a dipole of −0.08 ± 0.03 D for each added cation, counted positive where the hafnia's side is positive.\nFrom the stack with no layer, the shift would be +0.05 ± 0.08 V. The check against measurements didn't settle which zero is better. The two zeros give opposite signs here.\nFormal ionic charges on the same atoms, with no electronic screening, would give −0.25 ± 0.28 V from the blank.\nIn 4 of the cells, HSE06 at fixed atoms moves the shift by +0.02 ± 0.01 V. That isn't included.\nMeasured with Al alone, in other stacks: +40 mV for each 10¹⁴/cm² (Suarez-Segovia et al., IEEE Electron Device Letters), and +0.12 V for 0.56 nm of its oxide (Zheng et al., IEEE Transactions on Electron Devices, 2022).\nMeasured with Sr alone, in other stacks: the most negative of five caps of unknown dose (Kirsch et al., Applied Physics Letters, 2008), whose shifts were 0.25 to 0.6 V in size (Sivasubramani et al., VLSI Symposium 2007).\nAl: effective coordination number 4.1, with Al–O bonds of 1.78 Å. Of its oxygens, 40% also bind Si and 56% Hf. Its depths have a standard deviation of 1.8 Å.\nSr: effective coordination number 5.2, with Sr–O bonds of 2.55 Å. Of its oxygens, 57% also bind Si and 47% Hf. Its depths have a standard deviation of 1.6 Å.\nAgainst the stack with no layer, Si–O–Si bridges change by −2.0 ± 0.2 a cell, and oxygens on just one Si by +4.1 ± 0.4. Against the blank, whose HfO₂ itself opens about two bridges, they change by +0.1 ± 0.2 and −0.0 ± 0.4.\nThickness added to the stack with no layer: +2.09 ± 0.02 Å. The melt was held 2.08 Å taller, by an assumed 28.7 Å³ for each added cation with its oxygen, so this thickness mostly repeats an input.\nGap of the whole slab: 4.91 ± 0.05 eV, against 5.09 in the blank. It is r²SCAN's mean of 3.84 eV, plus the 1.07 eV that HSE06 adds in 4 of the cells.\nIn r²SCAN the highest filled state lies 95% on O, with 20% in the two unmelted outer layers. In r²SCAN the lowest empty state lies 48% on Hf, 45% on O, with 71% in the two unmelted outer layers. A state's shares are as our DFT code divides it among the atoms, and another division would give other shares.\nEnergy to take in a cation from Al₂O₃ (space group 167, relaxed in r²SCAN in VASP) and SrO (space group 225, relaxed in r²SCAN in VASP): −0.11 ± 0.03 eV. It includes what the fast quench leaves in the glass.\nr²SCAN's root mean square force on the melted atoms was 0.19 eV/Å before it relaxed them. The largest force left in a cell has a median of 0.10 eV/Å, and is at most 1.06.", "run_times": ["melt and quench of 2 cells with the learned potential PET-MAD, 64 runs (163 atoms): 3,071 to 5,896 s each on 4 vCPUs (AMD EPYC, Intel Xeon).", "r²SCAN relaxation in our DFT code, 128 runs (163 atoms): 116 to 960 s each on 16 vCPUs (AMD EPYC, Intel Xeon).", "HSE06 single point in our DFT code, 4 runs (163 atoms): 497 to 855 s each on 16 vCPUs (AMD EPYC, Intel Xeon)."]}